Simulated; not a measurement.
{"formula": "CuWO4", "space_group": "P-1", "property": "Raman spectrum", "method": {"name": "harmonic modes at Γ, from force constants by displacements in r²SCAN, and Raman tensors by perturbation theory in PBEsol, with Placzek's formula for a powder's areas at 532 nm and 300 K, off resonance", "program": "The DFT code, with our own scripts for the modes, their symmetries and their areas", "known_error": "In our tests on 11 magnets with a gap, ten of them with a U, half of 62 measured Raman lines were met within 1.2%, and nine in ten within 3.8%."}, "notes": ["Strongest means of largest area. Widths aren't calculated, and a narrow line may stand taller.", "At third order the DFT code takes a magnet only in a GGA without a U, whose gap is usually far too narrow, and the response may then be several times too large. So the lines' areas, the permittivity and any longitudinal frequency are unsettled, and nothing that rests on them counts as a value.", "Scattering by magnons is left out.", "The values leave out spin–orbit coupling.", "The remaining notes are on the crystal's structure and ground state.", "r²SCAN can choose the wrong magnetic order, or give one to a crystal that really has none."], "caution": "Some of these results are doubtful; see the notes after them.", "structure": {"cell": {"a": 4.72, "b": 4.874, "c": 5.874, "alpha": 87.78, "beta": 82.03, "gamma": 86.96}, "sites": [["Cu", "2i", 0.0065, 0.2476, 0.3447], ["W", "2i", 0.4779, 0.2551, 0.8279], ["O", "2i", 0.2348, 0.9036, 0.3806], ["O", "2i", 0.2491, 0.4297, 0.649], ["O", "2i", 0.2832, 0.9485, 0.911], ["O", "2i", 0.2858, 0.4289, 0.1206]], "relaxed_in": "r²SCAN", "starting_structure": "a measured one from the Crystallography Open Database"}, "values": {"lines_allowed_by_symmetry": 18, "strongest_line_cm-1": null, "strongest_line_percent_of_area": null, "strongest_line_efficiency_1e-9_per_cm_per_sr": null, "total_efficiency_1e-9_per_cm_per_sr": null, "lines": [{"frequency_cm-1": 95, "symmetry": "Ag", "area_percent_of_strongest": null, "kinetic_energy_and_motion": "W 50%, Cu 44%"}, {"frequency_cm-1": 123, "symmetry": "Ag", "area_percent_of_strongest": null, "kinetic_energy_and_motion": "Cu 56%, W 40%"}, {"frequency_cm-1": 146, "symmetry": "Ag", "area_percent_of_strongest": null, "kinetic_energy_and_motion": "W 71%, Cu 18%"}, {"frequency_cm-1": 179, "symmetry": "Ag", "area_percent_of_strongest": null, "kinetic_energy_and_motion": "W 50%, O 36%"}, {"frequency_cm-1": 193, "symmetry": "Ag", "area_percent_of_strongest": null, "kinetic_energy_and_motion": "O 40%, Cu 37%, W 23%"}, {"frequency_cm-1": 226, "symmetry": "Ag", "area_percent_of_strongest": null, "kinetic_energy_and_motion": "Cu 53%, O 42%"}, {"frequency_cm-1": 285, "symmetry": "Ag", "area_percent_of_strongest": null, "kinetic_energy_and_motion": "O 85%"}, {"frequency_cm-1": 296, "symmetry": "Ag", "area_percent_of_strongest": null, "kinetic_energy_and_motion": "Cu 36%, O 35%, W 29%"}, {"frequency_cm-1": 317, "symmetry": "Ag", "area_percent_of_strongest": null, "kinetic_energy_and_motion": "O 93%"}, {"frequency_cm-1": 365, "symmetry": "Ag", "area_percent_of_strongest": null, "kinetic_energy_and_motion": "O 82%"}, {"frequency_cm-1": 399, "symmetry": "Ag", "area_percent_of_strongest": null, "kinetic_energy_and_motion": "O 95%"}, {"frequency_cm-1": 410, "symmetry": "Ag", "area_percent_of_strongest": null, "kinetic_energy_and_motion": "O 91%"}, {"frequency_cm-1": 477, "symmetry": "Ag", "area_percent_of_strongest": null, "kinetic_energy_and_motion": "O 99%"}, {"frequency_cm-1": 547, "symmetry": "Ag", "area_percent_of_strongest": null, "kinetic_energy_and_motion": "O 100%; stretches W–O"}, {"frequency_cm-1": 667, "symmetry": "Ag", "area_percent_of_strongest": null, "kinetic_energy_and_motion": "O 97%; stretches W–O"}, {"frequency_cm-1": 733, "symmetry": "Ag", "area_percent_of_strongest": null, "kinetic_energy_and_motion": "O 96%; stretches W–O"}, {"frequency_cm-1": 786, "symmetry": "Ag", "area_percent_of_strongest": null, "kinetic_energy_and_motion": "O 93%; stretches W–O"}, {"frequency_cm-1": 895, "symmetry": "Ag", "area_percent_of_strongest": null, "kinetic_energy_and_motion": "O 96%; stretches W–O"}], "optical_modes_by_where_symmetry_allows_them": {"Raman": "18Ag", "infrared": "15Au"}, "mean_electronic_permittivity_in_PBEsol": null}, "ground_state": {"method": "r²SCAN", "program": "dft", "energy_above_hull_meV_per_atom": 4, "magnetic_order": "antiferromagnetic"}, "notes_on_the_results": {"notes": ["By the unsettled areas, the line of largest area, at 193 cm⁻¹ and of symmetry Ag, has an efficiency of 12665 × 10⁻⁹ per cm and steradian, and 12% of the area of all the lines. Together, they have 103263 in the same unit.", "The line at 296 cm⁻¹ is 94% as strong as the strongest, so a small error could make them change places.", "With a least direct gap of only 0.52 eV in PBEsol, the Raman strengths are rough, and in our test a gap of 1.2 eV gave ZnO the wrong strongest line. They grow fast as a gap narrows, so any error in the gap shows in them, and a laser of 2.33 eV that is near the real gap, or above it, gives other strengths, by resonance.", "A separate calculation of its harmonic spectrum, by frozen waves, found no imaginary mode at its own wavevectors.", "The remaining notes are on the crystal's structure and ground state.", "Without a U, the gap in r²SCAN of a compound with moments on an open d shell can be several times too narrow."]}, "run_times": {"this_property": ["r²SCAN finite-difference Γ-point phonons with their ground state (24 atoms, 96 k-points, spin-polarised): 57 min on 16 vCPUs (AMD EPYC).", "PBEsol single point (24 atoms, 36 k-points, spin-polarised): 15 s on 4 vCPUs (AMD EPYC).", "PBEsol single point (24 atoms, 150 k-points, spin-polarised): 17 s on 16 vCPUs (AMD EPYC).", "PBEsol DFPT Raman tensors and χ⁽²⁾ with their ground state (24 atoms, 60 k-points, 720-point k-mesh for the field's response in a reduced basis, spin-polarised): 2.6 h on 32 vCPUs (AMD EPYC).", "PBEsol single point with band energies, 2 runs (24 atoms, 150 k-points, spin-polarised): 29 s (bands at 22 k-points) and 49 s (bands at 250 k-points) on 16 vCPUs (AMD EPYC).", "Together these used 98 vCPU-hours."]}}